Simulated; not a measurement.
{"formula": "SrLaAgSeS2", "space_group": "Cmcm", "property": "surface energy and band edges", "of": {"face": "(0 0 1)", "termination": "half a plane of SrAgSe, with S at 1.96 Å beneath it as cut"}, "method": {"name": "r²SCAN+rVV10 on a slab, with HSE06 for the band edges that are marked so", "program": "dft", "known_error": "In our tests on ten faces, ionisation energies were on average 0.4 eV off in HSE06 and 0.8 in r²SCAN, and up to 1.1 and 1.7 too low (MgO), and seven faces' affinities 0.3 and 0.4 eV off on average, and up to 0.9 and 1.2; the surface energy is untested."}, "notes": ["The band edges are the crystal's own, and leave out the face's states in the gap.", "The cut leaves half of one plane on each side, and a face that ends in a whole plane can have very different values.", "The cut breaks 7.1 Sr–S (3.15 Å), 3.5 Ag–S (2.51 Å) and 3.5 La–Se (3.06 Å) bonds per nm², besides 7.1 Ag–La (3.47 Å) contacts, for the two new faces together.", "The slab is bare and stoichiometric. A learned potential (PET-OMat) chose its cut and starting positions, from which r²SCAN+rVV10 relaxed it, with its middle held. A reconstruction may have been missed.", "The remaining notes are on the crystal's structure and ground state.", "r²SCAN+rVV10 puts Cu's and Ag's filled d levels too high, so such a compound's gap is typically 0.6 to 1.1 eV too narrow, and can close."], "caution": "Some of these results are doubtful; see the notes after them.", "values": {"surface_energy_J_per_m2": 0.68, "ionisation_energy_eV": 5.5, "electron_affinity_eV": 3.35, "ionisation_energy_hse06_eV": 5.8, "electron_affinity_hse06_eV": 3.19, "gap_at_face_eV": 1.6, "filled_surface_states_above_valence_top_eV": 0.55, "tensile_surface_stress_averaged_over_directions_N_per_m": -0.3, "outer_atoms_move_out_from_slab_middle_A": {"Sr": -0.98, "Se": 0.09, "Ag": -0.16}}, "structure": {"cell": {"a": 4.162, "b": 13.539, "c": 11.029}, "sites": [["Ag", "4c", 0, 0.4778, 0.25], ["Sr", "4c", 0, 0.7649, 0.25], ["La", "4a", 0, 0, 0], ["Se", "4c", 0, 0.0979, 0.25], ["S", "8f", 0, 0.3621, 0.0721]], "relaxed_in": "r²SCAN+rVV10", "starting_structure": "a calculated one from the Open Quantum Materials Database", "slab": {"atoms": 48, "thickness_A": 22.1, "surface_cell": {"a": 4.16, "b": 13.54, "gamma": 90.0}}}, "ground_state": {"method": "r²SCAN+rVV10", "program": "dft", "energy_above_hull_meV_per_atom": 67, "magnetic_order": "none"}, "notes_on_the_results": {"notes": ["Relaxing moves Sr atoms by up to 1.1 Å, so the values are of a face that has rearranged, and may no longer end as it was cut."]}, "run_times": {"this_property": ["The learned potential PET-OMat, first guess at the structure, which DFT may not use (12 atoms): 8 s on 4 vCPUs (Intel Xeon).", "The learned potential PET-OMat, screening and relaxations of candidate slabs, 3 runs (at most 128 atoms): from 30 s (1 face) to 9.8 min (15 faces) on 16 vCPUs, summing to 12 min.", "r²SCAN+rVV10 relaxation in a fixed cell, 6 runs (cell with vacuum): from 24 s (24 atoms, 8 k-points, 6 steps) to 50 s (60 atoms, 4 k-points, 8 steps) on 16 vCPUs, summing to 3.8 min.", "r²SCAN+rVV10 single point, 4 runs (10 k-points, cell with vacuum): from 13 s to 48 s (both of those: 36 atoms) on 16 vCPUs, summing to 2.0 min.", "r²SCAN+rVV10 single point, 8 runs: from 20 s (24 atoms, 3 k-points, cell with vacuum) to 1.8 min (24 atoms, 10 k-points, cell with vacuum) on 4 vCPUs, summing to 5.1 min.", "r²SCAN+rVV10 single point with band energies, 3 runs (10 k-points, bands at 21 k-points, cell with vacuum): from 48 s (36 atoms) to 1.8 min (48 atoms) on 16 vCPUs, summing to 4.3 min.", "r²SCAN+rVV10 single point with band energies, 2 runs (12 atoms, bands at 1 k-point): 8 s (24 k-points) and 11 s (48 k-points) on 4 vCPUs (AMD EPYC).", "HSE06 single point with band energies (12 atoms, 48 k-points, bands at 1 k-point): 43 s on 16 vCPUs (AMD EPYC).", "HSE06 single point, 3 runs (cell with vacuum): from 20 s (24 atoms, 3 k-points) to 56 s (36 atoms, 3 k-points) on 16 vCPUs (AMD EPYC), summing to 1.9 min.", "Together these used 6.8 vCPU-hours.", "These runs were for 3 cuts of its faces together."]}}